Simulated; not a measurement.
{"formula": "Ag3SnP7", "space_group": "P2_1/m", "property": "surface energy and band edges", "of": {"face": "(1 0 0)", "termination": "Ag2Sn, with 3 P at 0.20 Å beneath it as cut"}, "method": {"name": "r²SCAN on a slab, with HSE06 for the band edges that are marked so", "program": "dft", "known_error": "In our tests on ten faces, ionisation energies were on average 0.4 eV off in HSE06 and 0.8 in r²SCAN, and up to 1.1 and 1.7 too low (MgO), and seven faces' affinities 0.3 and 0.4 eV off on average, and up to 0.9 and 1.2; the surface energy is untested."}, "notes": ["The band edges given are the crystal's own.", "The surface stress is rough: in our test on one face of a metal, it went from 0.8 to 1.9 N/m with the mesh and the thickness.", "The cut breaks 5.5 Ag–P (2.51 Å) and 2.7 Sn–P (2.65 Å) bonds per nm², for the two new faces together.", "The slab is bare and stoichiometric. A learned potential (PET-OMat) chose its cut and starting positions, from which r²SCAN relaxed it, with its middle held. A reconstruction may have been missed.", "The values leave out spin–orbit coupling."], "caution": "Some of these results are doubtful; see the notes after them.", "values": {"surface_energy_J_per_m2": 0.64, "ionisation_energy_eV": 4.97, "electron_affinity_eV": 4.27, "ionisation_energy_hse06_eV": 5.16, "electron_affinity_hse06_eV": 4.06, "work_function_eV": 4.92, "gap_at_face_eV": 0.0, "tensile_surface_stress_averaged_over_directions_N_per_m": 0.0, "outer_atoms_move_out_from_slab_middle_A": {"Sn": -0.33, "Ag": -0.39}}, "structure": {"cell": {"a": 6.387, "b": 11.139, "c": 6.539, "beta": 108.28}, "sites": [["Ag", "2e", 0.0745, 0.25, 0.3252], ["Ag", "4f", 0.3084, 0.6033, 0.684], ["Sn", "2e", 0.6922, 0.25, 0.9569], ["P", "2e", 0.2695, 0.25, 0.7257], ["P", "4f", 0.1664, 0.081, 0.8412], ["P", "4f", 0.1958, 0.5901, 0.2833], ["P", "4f", 0.2788, 0.0888, 0.195]], "relaxed_in": "r²SCAN", "starting_structure": "a measured one from the Crystallography Open Database", "slab": {"atoms": 66, "thickness_A": 18.2, "surface_cell": {"a": 6.54, "b": 11.14, "gamma": 90.0}}}, "ground_state": {"method": "r²SCAN", "program": "dft", "energy_above_hull_meV_per_atom": 0, "magnetic_order": "none"}, "notes_on_the_results": {"notes": ["The face has states of its own at the Fermi level. Moments or a larger reconstruction could open a gap and lower the energy.", "HSE06 was run on a mesh that is coarse for a slab with no gap, so its band edges are less sure.", "The remaining notes are on the crystal's structure and ground state.", "At its size, the gap in r²SCAN is typically 20 to 40% too narrow, by our tests, and can be under half the real one."]}, "run_times": {"this_property": ["The learned potential PET-OMat, first guess at the structure, which DFT may not use (22 atoms): 8 s on 4 vCPUs (AMD EPYC).", "The learned potential PET-OMat, screening and relaxations of candidate slabs, 3 runs (at most 128 atoms): from 84 s (1 face) to 7.0 min (13 faces) on 16 vCPUs (AMD EPYC), summing to 9.8 min.", "r²SCAN relaxation in a fixed cell, 10 runs (cell with vacuum): from 28 s (22 atoms, 16 k-points, 14 steps) to 3.5 min (88 atoms, 20 k-points, 7 steps) on 16 vCPUs (AMD EPYC), summing to 11 min.", "r²SCAN single point, 18 runs: from 9 s (44 atoms, 6 k-points, cell with vacuum) to 4.3 min (88 atoms, 48 k-points, cell with vacuum) on 16 vCPUs (AMD EPYC), summing to 16 min.", "r²SCAN single point (22 atoms, 9 k-points, cell with vacuum): 24 s on 4 vCPUs (Intel Xeon).", "r²SCAN single point with band energies, 3 runs (cell with vacuum): from 46 s (44 atoms, 25 k-points, bands at 20 k-points) to 98 s (66 atoms, 45 k-points, bands at 14 k-points) on 16 vCPUs (AMD EPYC), summing to 3.3 min.", "r²SCAN single point with band energies, 2 runs (22 atoms, bands at 1 k-point): 21 s (40 k-points) and 24 s (48 k-points) on 4 vCPUs (AMD EPYC).", "HSE06 single point with band energies (22 atoms, 40 k-points, bands at 5 k-points): 37 s on 32 vCPUs (AMD EPYC).", "HSE06 single point, 4 runs (cell with vacuum): from 36 s (22 atoms, 9 k-points) to 3.5 min (44 atoms, 8 k-points) on 16 vCPUs (AMD EPYC), summing to 8.5 min.", "Together these used 13 vCPU-hours.", "These runs were for 4 cuts of its faces together."]}}